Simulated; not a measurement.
{"formula": "SiSe2", "space_group": "I4/mcm", "property": "point defect", "of": {"defect": "P on Si's site"}, "method": {"name": "r²SCAN+rVV10 supercell at one k-point, searched from several starting structures in PBEsol, corrected for its size, and set against HSE06's band edges", "program": "VASP 6.6.1, with our DFT code for the band edges and the permittivity, and pydefect 0.10.1 for the correction"}, "notes": ["Charges from +1 to −1 were calculated, in a supercell of 48 atoms whose images lie 11.8 Å apart. There, at one mean-value k-point, away from Γ, VASP relaxed eight defect structures with PBEsol, and then, with r²SCAN+rVV10, the best at each charge that the defect held. A relaxation stops, often at its first step in the second functional, once it is predicted to gain under 4 meV more in the first or 8 meV in the second, and that gain is counted. One that runs out of steps may have up to 50 meV left. The size correction (after Kumagai and Oba) uses a static permittivity of 4.2 to 9.0 by axis.", "The remaining notes are on the crystal's structure and ground state.", "The gap in r²SCAN+rVV10 is typically 20 to 30% too narrow, by our tests."], "caution": "Some of these results are doubtful; see the notes after them.", "values": {"host_band_gap_eV": 2.5, "stable_charges": [1, 0, -1], "transition_levels": [{"charges": "+1/0", "above_valence_band_eV": 1.06, "below_conduction_band_eV": 1.44}, {"charges": "0/-1", "above_valence_band_eV": 1.72, "below_conduction_band_eV": 0.78}], "formation_energy_with_fermi_level_at_valence_band_top_eV": {"+1": -0.1, "0": 0.96, "-1": 2.69}, "formation_energy_with_fermi_level_in_mid_gap_eV": 0.96, "growth_for_these_energies": {"favours_the_defect": "most", "chemical_potentials_from_elements_at_0_K_eV": {"P": -0.16, "Si": -1.41}, "in_equilibrium_with": ["solid P₂Se₇ (structure by analogy)", "solid P₂Se₃ (structure by analogy)"]}, "unpaired_electrons": {"+1": 0, "0": 1, "-1": 0}, "capture_of_a_carrier": {"charge_before": 1, "captures": "electron", "zero_phonon_line_eV": 1.44, "relaxation_energy_eV": 0.41, "mean_phonon_energy_meV": 30, "huang_rhys_factor": 13.4, "classical_barrier_to_nonradiative_capture_eV": 0.66, "emission_peak_if_radiative_eV": 1.04, "emission_width_at_300_K_eV": 0.36}}, "structure": {"cell": {"a": 7.822, "c": 5.91}, "sites": [["Si", "4b", 0, 0.5, 0.25], ["Se", "8h", 0.1573, 0.6573, 0]], "relaxed_in": "r²SCAN+rVV10", "starting_structure": "a calculated one from the Materials Project"}, "ground_state": {"method": "r²SCAN+rVV10", "program": "our DFT code", "energy_above_hull_meV_per_atom": 30, "magnetic_order": "none"}, "notes_on_the_results": {"notes": ["Aligned by the mean electrostatic potential, HSE06's valence-band top lies 0.35 eV below r²SCAN+rVV10's, and its conduction-band bottom 0.25 eV above r²SCAN+rVV10's, whose gap is 1.90 eV with the supercell's settings. Unless it is said below, a deep level stays put while those edges move, so its depth changes by that edge's shift.", "At a charge of +1, it has 4 Se at 2.23 Å, where Si had 4 Se at 2.28 Å. At a charge of 0, with one unpaired electron and 87% of the atoms' spin on one P and four Se, it has 4 Se at 2.34 Å, where Si had 4 Se at 2.28 Å. At a charge of −1, it has 3 Se at 2.28 to 2.40 Å, where Si had 4 Se at 2.28 Å (of which 1 Se is now 2.84 Å away), and lies 0.3 Å off the site.", "At a charge of +1 the defect can capture an electron from the conduction-band bottom, which frees 1.44 eV. The atoms then move, by 2.1 amu^½ Å in mass-weighted distance, and give 0.41 eV to phonons, so the emission peaks at 1.04 eV. Of that relaxation, 0.08 eV is the correction for the cell's size, mostly for the ions' polarisation beyond it. The motion and its forces are only those within the cell. By the forces that set off that motion, the phonons' mean energy is 30 meV, and so the Huang–Rhys factor is 13. That makes the band 0.26 eV wide at half its height in the cold, and 0.36 eV at 300 K. The two states' parabolas cross 0.66 eV up, which is the classical barrier to capture without light. Any error in HSE06's gap passes into these energies. Stiff modes rule the phonons' mean energy, so the Huang–Rhys factor is a lower bound. In our tests in GaN, this method's emission peaks were 0.15 to 0.9 eV too low.", "With the Fermi level less than 0.10 eV above the valence-band top its energy is below zero, so it would form until it had pushed the Fermi level back.", "Only the nearest neighbours are listed, so longer bonds may be left out. HSE06 often makes so wide a gap too narrow, by a few tenths of an eV or, in the widest, by over 2 eV, so levels may lie further from one edge or both than is given, and one just inside the true gap may be missed. The edges' error also passes into the formation energies of charged states, and of those with a shallow or localised carrier.", "The remaining notes are on the crystal's structure and ground state.", "The crystal lies 30 meV per atom above another structure of this formula, one built by analogy with a form of SiS₂, in space group P2_1/c, whose strongest bonds, judged by their lengths, form layers."], "on_the_method": {"known_error": "Twenty donors' levels were 0.15 eV from measured ones on average, but the seven deeper than 0.1 eV were 0.4 off and the worst 1.4; formation energies were 0.5 eV off for Schottky and Frenkel pairs, nearly all in halides, and a like calculation of neutral oxygen vacancies was 0.8 eV off."}}, "run_times": {"this_property": ["Our DFT code, r²SCAN single point, 2 runs (6 atoms): 5 s (45 k-points) and 7 s (256 k-points) on 4 vCPUs (AMD EPYC).", "Our DFT code, r²SCAN single point with band energies, 3 runs (6 atoms, 45 k-points): from 5 s (bands at 25 k-points) to 10 s (bands at 60 k-points) on 4 vCPUs (AMD EPYC), summing to 22 s.", "Our DFT code, HSE06 single point with band energies (6 atoms, 45 k-points, bands at 3 k-points): 19 s on 16 vCPUs (Intel Xeon).", "Our DFT code, r²SCAN single point with band energies (6 atoms, 5×5×5 k-mesh, bands at 4 k-points): 5 s on 4 vCPUs (Intel Xeon).", "Our DFT code, r²SCAN DFPT Γ-point phonons, permittivity and Born charges with their ground state (6 atoms, 96 k-points, further k-points of its own for the field's response): 21 s on 16 vCPUs (Intel Xeon).", "pydefect, finite-size charge corrections, 8 runs: 2 s each on 4 vCPUs (Intel Xeon), summing to 16 s.", "Its runs, timed or not, include those on the perfect crystal, and any on an element, but not those behind its hull of competing phases."]}}